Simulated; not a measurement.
{"reaction": "GeH2(C2H4) → GeH2 + C2H4", "what": "Loss of C2H4 from (ethylene)dihydridogermanium as a neutral molecule, in the gas", "ligands": {"C2H4": "ethylene"}, "about": "Each species is calculated as one uncharged molecule in vacuum, in its lowest form found, whatever its form in a real solid, liquid or vapour. Molecules are chosen to fill series, and some have never been made.", "series": ["Loss of C2H4 from MH2(C2H4) as a neutral molecule, in the gas", "Loss of L from GeH2L as a neutral molecule, in the gas"], "method": {"program": "The DFT code, in Gaussian basis sets, with all electrons and scalar relativity (X2C).", "structures": "Shapes, conformers and spins were searched with the learned potential OrbMol-v2. The lowest few of each spin were then relaxed in PBE0-D3(BJ), which also gave the harmonic vibrations. That used x2c-TZVPPall on C and H, and the energies' basis on other atoms.", "energies": "Single points on those structures, each with a search for lower electronic states, in x2c-TZVPPall (quadruple zeta from K on) with added diffuse functions, and with no counterpoise correction. Open shells are unrestricted, and so is a singlet where that lowers it. Each species has the spin that is lowest in ωB97M-V, which is the main method. ωB97M(2) is a double hybrid.", "CCSD(T)": "On restricted Hartree–Fock orbitals, in x2c-TZVPPall, plus MP2's change on going to x2c-QZVPPall with added diffuse functions. Hf to Hg instead have cc-pwCVTZ-PP and cc-pwCVQZ-PP, with core potentials. The valence is correlated, with any shells just under it, and the rest is frozen. It isn't extrapolated to a complete basis.", "thermal_terms": "An ideal gas at 1 bar, of rigid rotors with PBE0-D3(BJ)'s unscaled harmonic vibrations. The entropy of modes under about 100 cm⁻¹ is damped by Grimme's formula. Only one conformer counts, so entropies and free energies of floppy molecules are rough. All the methods share these terms, and the spin–orbit shift.", "charges_and_bond_orders": "Intrinsic charges and spin populations come from the DFT code's own form of intrinsic atomic orbitals, and bond orders are Wiberg–Mayer indices in similar orbitals.", "spin_orbit_coupling": "Only degenerate radicals' first-order lowering is counted, from their PBE0 orbitals, or for a free atom from the DFT code's built-in PBE atom."}, "check_against_measurements": "This reaction counts as unchecked, as the check had too few cases like it. On 25 measured binding enthalpies of neutral ligands (mostly CO on transition metals, and amines and ethers on group 13), ωB97M-V is off by a mean of 13 kJ/mol (12%), and misses the marks that were set beforehand.", "check_of_the_search": "Of 139 random reactions that were searched again, with 2.5 times the effort and other random starts, 0 of 263 species and 2 of 32 saddles came out over 4 kJ/mol lower. The largest fall in a barrier was 41 kJ/mol (13%). The reaction enthalpies moved by a mean of 0.1 kJ/mol (0.04%). That leaves out 1 whose repeat hadn't ended.", "products_less_reactants": {"enthalpy_at_298_K_kJ_per_mol": {"ωB97M-V": 66.7, "PBE0-D3(BJ)": 93.9, "r²SCAN-D4": 103.4, "ωB97M(2)": 74.0, "CCSD(T)": 74.1}, "agreement": "The 5 values agree on its sign. They span 37 kJ/mol, or 55% of ωB97M-V's.", "its_parts_kJ_per_mol": {"ωB97M-V electronic energy": 76.1, "spin–orbit shift": 0.0, "PBE0-D3(BJ) zero-point energy": -14.5, "heating to 298 K": 5.0}, "PBE0-D3(BJ)_entropy_at_298_K_J_per_mol_K": 142, "ωB97M-V_Gibbs_energy_at_1_bar_kJ_per_mol": {"298 K": 24, "500 K": -4, "700 K": -32}, "D3(BJ)_dispersion's_part_of_PBE0's_value_kJ_per_mol": 6.5}, "the_broken_bond_in_PBE0-D3(BJ)": {"ligand": "C2H4", "binds": "by 2 of its 2 possible donor atoms", "distances_Å": {"Ge–C": [2.136, 2.377]}, "sum_of_those_bonds'_orders": 1.17, "ligand's_intrinsic_charge_e": 0.05, "ligand's_Bader_charge_e": -0.09, "electronic_energy_to_part_the_unrelaxed_fragments_kJ_per_mol": 130, "their_relaxation_afterwards_kJ_per_mol": {"the rest": -6, "the ligand": -21}}, "ceilings_on_the_rate": {"method": "A rough ceiling, as no path was searched: the equilibrium constant, times the rate at which the two products would rejoin if every collision of hard spheres 5 Å across did so, and at most kT/h. A barrier to rejoining, a change of spin or the need to line up makes the real rate lower, perhaps by powers of ten. It's the forward rate alone, in the high-pressure limit, so a small molecule at a reactor's pressure can be far slower, and a surface far faster. The rates aren't checked against measurements, and an error of 10 kJ/mol changes one 8-fold at 300 °C. The methods share their entropies, whose error can be tenfold too, and isn't in the spread.", "200 °C": {"log10_of_the_rate_per_s": {"ωB97M-V": 10.0, "PBE0-D3(BJ)": 7.0, "r²SCAN-D4": 5.9, "ωB97M(2)": 9.2, "CCSD(T)": 9.2}, "spread_across_methods_in_powers_of_ten": 4.1, "in_ωB97M-V": {"set_by": "the products' parting", "ΔH_kJ_per_mol": 65, "log10_of_the_prefactor_of_exp(−ΔH/RT)_per_s": 17.2}}, "300 °C": {"log10_of_the_rate_per_s": {"ωB97M-V": 11.2, "PBE0-D3(BJ)": 8.7, "r²SCAN-D4": 7.8, "ωB97M(2)": 10.5, "CCSD(T)": 10.5}, "spread_across_methods_in_powers_of_ten": 3.3, "in_ωB97M-V": {"set_by": "the products' parting", "ΔH_kJ_per_mol": 64, "log10_of_the_prefactor_of_exp(−ΔH/RT)_per_s": 17.0}}, "400 °C": {"log10_of_the_rate_per_s": {"ωB97M-V": 12.0, "PBE0-D3(BJ)": 9.9, "r²SCAN-D4": 9.2, "ωB97M(2)": 11.4, "CCSD(T)": 11.4}, "spread_across_methods_in_powers_of_ten": 2.8, "in_ωB97M-V": {"set_by": "the products' parting", "ΔH_kJ_per_mol": 63, "log10_of_the_prefactor_of_exp(−ΔH/RT)_per_s": 16.9}}}, "species": [{"species": "GeH2(C2H4)", "name": "(ethylene)dihydridogermanium", "formula": "C2H6Ge", "spin": "singlet", "starts_relaxed": {"by the learned potential": 40, "by DFT, until clearly higher": 2}, "in_PBE0-D3(BJ)": {"bonds_to_the_centre": [{"ligand": "H", "count": 2, "distances_Å": {"Ge–H": 1.561}, "bond_order": 0.94, "relaxed_force_constant_N_per_m": 218, "ligand's_intrinsic_charge_e": -0.09}, {"ligand": "C2H4", "count": 1, "binds": "by 2 of its 2 possible donor atoms", "distances_Å": {"Ge–C": [2.136, 2.377]}, "sum_of_those_bonds'_orders": 1.17, "ligand's_intrinsic_charge_e": 0.05}], "angles_degrees": {"C2H4–Ge–H": [90], "H–Ge–H": [100]}, "centre's_charge_e": {"intrinsic": 0.14, "Bader": 0.81}, "dipole_moment_D": 1.78, "highest_filled_level_eV": -6.24, "orbital_gap_eV": 5.04, "zero_point_energy_kJ_per_mol": 177.1, "entropy_at_298_K_J_per_mol_K": 297, "strongest_harmonic_infrared_bands_[cm⁻¹,km/mol]": [[857, 27], [896, 72], [1277, 26], [1977, 148], [2005, 239]], "atoms_Å": "Ge 0.000 0.000 0.000; H -1.193 0.653 0.767; H -0.643 -1.364 -0.405; C -1.357 0.697 -1.823; C -0.024 1.071 -1.849; H -1.694 -0.204 -2.315; H -2.113 1.349 -1.411; H 0.680 0.538 -2.476; H 0.264 2.079 -1.576"}}, {"species": "GeH2", "name": "germylene", "formula": "H2Ge", "spin": "singlet", "spins_tried": ["singlet", "triplet"], "starts_relaxed": {"by the learned potential": 18, "by DFT, until clearly higher": 6}, "in_PBE0-D3(BJ)": {"bonds_to_the_centre": [{"ligand": "H", "count": 2, "distances_Å": {"Ge–H": 1.589}, "bond_order": 0.99, "relaxed_force_constant_N_per_m": 214, "ligand's_intrinsic_charge_e": -0.1}], "angles_degrees": {"H–Ge–H": [91]}, "centre's_charge_e": {"intrinsic": 0.2, "Bader": 0.81}, "dipole_moment_D": 0.24, "highest_filled_level_eV": -6.96, "orbital_gap_eV": 3.93, "zero_point_energy_kJ_per_mol": 28.4, "entropy_at_298_K_J_per_mol_K": 220, "strongest_harmonic_infrared_bands_[cm⁻¹,km/mol]": [[932, 56], [1906, 318], [1917, 357]], "atoms_Å": "Ge 0.000 0.000 0.000; H 1.074 0.072 -1.170; H 0.936 -0.985 0.825"}}, {"species": "C2H4", "name": "ethylene", "formula": "C2H4", "smiles": "C=C", "spin": "singlet"}], "run_times": ["search over shapes, conformers and spins, with the learned potential OrbMol-v2, 3 runs (3 to 9 atoms): 14 to 61 s each on 4 vCPUs (AMD EPYC).", "PBE0-D3(BJ) relaxations and vibrations, in the DFT code, 3 runs (3 to 9 atoms): 10 to 34 s each on 4 vCPUs (AMD EPYC).", "single points in four functionals, with PBE0's charges and bond orders, in the DFT code, 3 runs (3 to 9 atoms): 13 to 45 s each on 4 vCPUs (AMD EPYC).", "CCSD(T) in a triple-zeta basis, and MP2 in a quadruple-zeta one, in the DFT code (9 atoms): 24 s on 8 vCPUs (AMD EPYC).", "CCSD(T) in a triple-zeta basis, and MP2 in a quadruple-zeta one, in the DFT code, 2 runs (3 to 6 atoms): 5 s each on 4 vCPUs (AMD EPYC).", "PBE0-D3(BJ) single points of the two unrelaxed fragments, in the DFT code (3 atoms): 5 s on 4 vCPUs (AMD EPYC)."]}